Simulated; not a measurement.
{"formula": "Nb4W5", "space_group": "I4/mmm", "property": "orbital make-up of the electronic states", "method": {"name": "r²SCAN, with Löwdin's projections of the states", "program": "our DFT code", "known_error": "In our tests on 61 crystals, our DFT code and VASP agreed within 0.05 eV on a centre and 1 point on a share nine times in ten, but another choice of orbitals often changes a share by 10 to 60% of itself, and typically moves a centre by 0.1 eV, or by 0.3 for an early metal's d and 0.7 for a metal's p."}, "notes": ["Our DFT code projects the states on free atoms' orbitals, made orthogonal by Löwdin's method, and our own script averages over energy, so counts and shares are approximate.", "A shell's centre is the mean energy of the middle 80% of its filled states, over all its element's atoms, and its marks are the means around their 10% and 90% points. Its count includes its share of the bonds, so a formally empty shell has one too.", "Energies are from the Fermi level, and states are counted down to −17 eV. A shell may have gaps between its marks, so its centre is a mean and needn't be a level. Weight in a distant band can pull a mark far out, and the centre too.", "Densities of states are of both spins, and are converged to about 5%, except beside narrow peaks and in dips. Those at the Fermi level are averaged over about 0.1 eV, so beside a steep edge they take in its tail.", "The rest of the states lies in shells that aren't named, such as most elements' outer s, or in no orbital, as between the atoms. Most metals' empty p shells aren't projected on, so their neighbours' counts and shares take in part of that weight.", "These states are calculated without spin–orbit coupling, which would split W 5d."], "values": {"filled_shells": {"Nb 4d": {"electrons_per_atom": 4.3, "centre_eV": -2.02, "lower_mark_eV": -4.1, "upper_mark_eV": -0.5}, "W 5d": {"electrons_per_atom": 4.9, "centre_eV": -2.38, "lower_mark_eV": -4.4, "upper_mark_eV": -0.7}}, "states_at_the_fermi_level_per_eV_per_atom": 0.52, "mean_states_per_eV_per_atom_in_ranges_from_the_fermi_level": {"−1.5 to 0 eV": 1.16, "−0.3 to 0 eV": 0.68, "0 to 0.3 eV": 0.44, "0 to 1.5 eV": 0.46}, "shares_at_the_fermi_level_percent": {"Nb 4d": 42, "W 5d": 38, "the rest": 20}, "states_at_the_fermi_level_per_eV_per_atom_of_its_element": {"Nb 4d": 0.49, "W 5d": 0.36}}, "structure": {"cell": {"a": 9.678, "c": 3.205}, "sites": [["Nb", "8i", 0.3279, 0, 0], ["W", "2a", 0, 0, 0], ["W", "8h", 0.334, 0.334, 0]], "relaxed_in": "r²SCAN", "starting_structure": "a calculated one from the Alexandria database"}, "ground_state": {"method": "r²SCAN", "program": "our DFT code", "energy_above_hull_meV_per_atom": 19, "magnetic_order": "none"}, "notes_on_the_results": {"notes": ["Within 1.5 eV of the Fermi level the density of states, per eV and atom and averaged over about 0.1 eV, is highest (1.54) at −0.85 eV. It stays above half of that from −2.68 to −0.23 eV, which reaches beyond those 1.5 eV. Within 1.5 eV of the Fermi level it is lowest (0.39) at +0.35 eV."]}, "run_times": {"this_property": ["Our DFT code, r²SCAN single point with density of states (9 atoms, 12×12×12 k-mesh, 22×22×22 k-mesh for the density of states): 48 s on 16 vCPUs (AMD EPYC)."]}}